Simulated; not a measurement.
{"formula": "FeP4", "space_group": "P2_1/c", "property": "self-trapping of a carrier as a small polaron", "of": {"carrier": "electron"}, "method": {"name": "r²SCAN supercell at one k-point, searched from several distortions in PBEsol, with the carrier's self-interaction avoided by taking its energy from an orbital of the distorted, neutral cell and its forces from a run with a twentieth of it", "program": "VASP 6.6.1, with our DFT code for the permittivities", "known_error": "In 34 cases in oxides and halides, of which only three were free holes, it agreed with measurement on whether a carrier traps itself."}, "notes": ["A starting distortion around a single atom was calculated for Fe, and for no other element. The ions of Fe are kept low-spin, and the method hasn't been tested on them.", "Only a few of the crystal's bonds and sites were distorted, so a trap elsewhere isn't ruled out.", "The remaining notes are on the crystal's structure and ground state.", "A real form can lie above another if it is made at high pressure or temperature. DFT can also misrank two forms, as r²SCAN puts rutile above anatase, and hcp Co above bcc.", "r²SCAN puts the magnetic metals Cr, Fe and Co too low in energy beside many of their compounds, so one that has been made can seem unstable, most of all where that element is among its competing phases.", "The gap in r²SCAN is typically 20 to 30% too narrow, by our tests."], "caution": "The crystal's structure or ground state is in some doubt; see the notes after the results.", "structure": {"cell": {"a": 4.615, "b": 13.641, "c": 6.997, "beta": 101.57}, "sites": [["Fe", "2a", 0, 0, 0], ["Fe", "4e", 0.1426, 0.1695, 0.3812], ["P", "4e", 0.0725, 0.7249, 0.8644], ["P", "4e", 0.1961, 0.5535, 0.2506], ["P", "4e", 0.2636, 0.6129, 0.6953], ["P", "4e", 0.3455, 0.1072, 0.1465], ["P", "4e", 0.3686, 0.056, 0.5706], ["P", "4e", 0.4927, 0.2195, 0.9686]], "relaxed_in": "r²SCAN", "starting_structure": "a calculated one from the Materials Project"}, "values": {"trapping_energy_eV": 0.0}, "ground_state": {"method": "r²SCAN", "program": "our DFT code", "energy_above_hull_meV_per_atom": 6, "magnetic_order": "none"}, "notes_on_the_results": {"notes": ["The supercell has 120 atoms, and its images lie 10.4 Å apart. In that cell, at one mean-value k-point, away from Γ, VASP relaxed three starting distortions with PBEsol, in which none bound the electron, and then the likeliest of them with r²SCAN. In r²SCAN, at that k-point, the undistorted cell's lowest empty orbital is 70% on Fe and 30% on P, counting only what lies within spheres about the atoms, which would miss much of it if it is s-like.", "No self-trapped electron was found. From the likeliest starting structure it spread too far to count as localised in both functionals, even when the forces that it exerts on the atoms were artificially increased. So the trapping energy is given as 0. A large polaron, wider than the cell, isn't ruled out.", "The remaining notes are on the crystal's structure and ground state.", "The crystal lies 6 meV per atom above another structure of this formula, a measured one (COD 1539808) in space group C2/c."]}, "run_times": {"this_property": ["Our DFT code, r²SCAN single point (30 atoms, 20 k-points): 12 s on 4 vCPUs (Intel Xeon 6975P-C).", "Our DFT code, r²SCAN DFPT Γ-point phonons, permittivity and Born charges with their ground state (30 atoms, 56 k-points, further k-points of its own for the field's response): 2.9 min on 16 vCPUs (AMD EPYC)."]}}